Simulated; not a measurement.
{"material": "amorphous Hf₅₄Si₃₂Zr₁₄ oxide", "family": "amorphous high-κ oxides", "design": {"base": "Hf", "second": "Si", "second_percent": 32, "third": "Zr", "third_percent": 14, "fourth": null, "fourth_percent": 0, "nitrogen": 0}, "nominal_atomic_percent": {"Hf": 18.0, "O": 66.67, "Si": 10.67, "Zr": 4.67}, "method": "One cell of this glass, which learned potentials quenched from the melt and DFT then relaxed. One cell's values scatter about the glass's. Springs kept the hot anions from pairing. So fast a quench leaves more disorder than a real glass has, and the composition may really crystallise or unmix. VASP then calculated the cells in r²SCAN+rVV10 at one k-point, without spin. A cell counts as relaxed if no force is over 0.15 eV/Å. A learned potential proposes how the ions follow a strain or a field, and directions in which it slides are pinned. That can leave one cell's modulus a fifth too high. The moduli are Voigt's averages, an upper bound. Neighbours are counted within 1.32 times the cation's usual distance to its three nearest anions, and their means are over the cations. The mean bond length averages each kind of bond's median. The formation energy is from the elements' crystals and molecules, whose runs had their own cutoff and k-meshes, with no correction. The electrons' responses are plain r²SCAN's. The spectrum is of independent electrons on a finer mesh, with the empty bands raised by HSE06's shift. Tauc's line is fitted where α is 30,000 to 200,000 per cm, and no gap is given where it ends well below the cells' lowest transitions. The index is at 633 nm, from ε∞ in a finite field, with that spectrum's dispersion.", "check_against_measurements": {"summary": "Against measurements on dense films and bulk glasses of oxides and oxynitrides, this method's mean error, and its root-mean-square error in a change, were: density 1% low and 5% (45 cases); Young's modulus 18% low and 21% (29 cases); index 1% high and 3% (34 cases); dielectric constant κ 3% low and 37% (76 cases); Tauc gap 13% low and 23% (31 cases, and 1 with no value). Over amorphous materials of all sorts, they were 1% high and 2% for 50 bond lengths, and 1% high and 13% for 53 coordination numbers. No formation energy or thermal conductivity was compared.", "properties": {"density": {"bar": "met", "least_change_taken_as_resolved": "12%"}, "Young's modulus": {"bar": "missed, with an error in a change of 21% (23% among films), against a bar of 11% and 64% for predicting no change", "least_change_taken_as_resolved": "26%"}, "refractive index": {"bar": "missed, with an error in a change of 4.1% among films, against a bar of 3.5% and 19% for predicting no change", "least_change_taken_as_resolved": "7%"}, "dielectric constant κ": {"bar": "missed, with an error in a change of 37% (45% among films), against a bar of 15% and 90% for predicting no change", "least_change_taken_as_resolved": "57%"}, "Tauc gap": {"bar": "missed, with an error in a change of 23%, against a bar of 9% and 39% for predicting no change", "least_change_taken_as_resolved": "26%"}, "mean bond length": {"bar": "missed, with an error in a change of 2.7% among films, against a bar of 2% and 22% for predicting no change", "least_change_taken_as_resolved": "4%"}, "mean coordination number": {"bar": "missed, with an error in a change of 13% (15% among films), against a bar of 10% and 69% for predicting no change", "least_change_taken_as_resolved": "17%"}}}, "atoms_in_the_cell": {"Hf": 18, "O": 66, "Si": 11, "Zr": 4}, "density_g_per_cm3": 6.53, "youngs_modulus_gpa": 114.857, "mean_coordination": 5.455, "mean_bond_length_angstrom": 1.998, "formation_energy_ev_per_atom": -3.424, "bulk_modulus_gpa": 91.157, "shear_modulus_gpa": 44.518, "failures": [], "structure_from_the_learned_potential": {"cubic_cell_side_angstrom": 10.823, "positions_angstrom": {"Hf": [[3.441, 10.822, 4.746], [10.62, 1.101, 3.92], [5.365, 3.842, 9.15], [4.523, 7.958, 3.942], [8.646, 3.571, 5.557], [0.996, 7.332, 0.547], [4.358, 5.658, 0.892], [4.995, 1.7, 1.526], [0.801, 8.842, 4.051], [4.973, 2.821, 5.98], [6.152, 5.293, 4.028], [6.077, 7.752, 9.518], [5.204, 0.522, 9.253], [1.211, 10.304, 10.069], [8.592, 1.719, 10.338], [10.166, 1.465, 7.564], [9.132, 6.827, 5.716], [8.797, 5.398, 0.861]], "O": [[5.276, 9.589, 4.889], [7.524, 4.515, 2.614], [9.009, 0.679, 1.123], [0.753, 8.383, 9.357], [10.04, 7.595, 7.504], [10.395, 10.187, 2.791], [9.988, 0.465, 9.478], [8.454, 2.276, 7.016], [2.773, 8.765, 4.754], [2.543, 9.109, 0.209], [10.13, 4.933, 4.921], [4.726, 10.688, 0.461], [10.213, 9.985, 5.223], [5.881, 6.846, 7.812], [3.22, 6.878, 7.499], [6.687, 3.378, 5.051], [3.47, 4.332, 9.682], [3.314, 2.117, 4.867], [6.904, 2.077, 1.794], [4.872, 6.557, 5.412], [9.256, 7.577, 3.767], [1.526, 2.262, 7.897], [0.594, 7.07, 5.391], [4.687, 6.268, 2.76], [5.289, 0.741, 3.42], [1.562, 0.06, 4.112], [4.922, 2.187, 7.969], [8.914, 5.53, 9.742], [4.817, 4.61, 7.218], [4.401, 3.802, 1.855], [4.0, 9.224, 2.463], [8.914, 2.443, 3.633], [0.901, 10.639, 7.888], [2.899, 0.489, 9.286], [7.792, 10.744, 4.734], [2.546, 6.187, 0.734], [7.773, 6.922, 1.477], [0.965, 5.783, 9.371], [10.205, 9.204, 0.309], [10.591, 2.036, 5.656], [4.488, 4.232, 4.51], [1.196, 5.059, 6.822], [3.007, 1.755, 2.034], [8.931, 4.875, 7.23], [5.779, 5.604, 10.265], [0.821, 2.467, 2.806], [7.663, 5.606, 5.255], [1.173, 8.031, 2.378], [5.702, 0.973, 5.902], [8.042, 8.46, 6.051], [6.606, 7.559, 3.657], [5.265, 9.417, 8.887], [8.065, 9.315, 2.109], [8.98, 3.302, 0.992], [7.455, 3.481, 9.256], [5.129, 2.307, 10.468], [4.853, 7.885, 0.381], [3.181, 0.264, 6.667], [7.125, 0.678, 9.649], [0.998, 0.603, 0.818], [10.529, 6.028, 1.213], [9.963, 3.104, 9.03], [8.944, 10.498, 7.323], [1.388, 3.111, 0.266], [1.844, 4.969, 4.128], [7.936, 8.347, 9.579]], "Si": [[4.036, 9.229, 0.865], [0.82, 5.392, 5.264], [9.414, 10.01, 1.523], [4.636, 6.262, 6.989], [8.085, 2.986, 2.347], [7.947, 7.845, 2.796], [2.227, 0.773, 7.816], [1.509, 1.977, 1.4], [8.706, 9.89, 5.812], [8.792, 4.296, 8.72], [6.188, 0.111, 4.652]], "Zr": [[2.992, 3.518, 3.439], [1.215, 6.924, 7.772], [1.611, 3.904, 9.303], [9.509, 9.068, 8.823]]}}, "structure_relaxed_by_dft": {"cubic_cell_side_angstrom": 10.792, "positions_angstrom": {"Hf": [[3.483, 10.745, 4.861], [10.632, 1.096, 3.913], [5.341, 3.833, 9.079], [4.51, 7.913, 3.876], [8.604, 3.509, 5.525], [1.012, 7.333, 0.581], [4.342, 5.634, 0.835], [5.033, 1.725, 1.432], [0.831, 8.805, 4.107], [4.94, 2.819, 5.903], [6.132, 5.25, 3.944], [6.001, 7.707, 9.458], [5.161, 0.498, 9.164], [1.151, 10.324, 10.067], [8.488, 1.728, 10.39], [10.082, 1.455, 7.583], [9.065, 6.756, 5.76], [8.794, 5.385, 0.855]], "O": [[5.341, 9.571, 4.658], [7.52, 4.462, 2.558], [8.994, 0.666, 1.194], [0.713, 8.42, 9.335], [9.943, 7.568, 7.543], [10.382, 10.121, 2.862], [9.922, 0.447, 9.507], [8.366, 2.256, 7.022], [2.816, 8.738, 4.82], [2.485, 9.095, 0.216], [10.112, 4.885, 4.979], [4.709, 10.652, 0.411], [10.217, 9.898, 5.29], [5.876, 6.802, 7.736], [3.201, 6.873, 7.49], [6.652, 3.293, 4.988], [3.468, 4.389, 9.676], [3.327, 2.074, 4.756], [7.014, 2.214, 1.329], [4.82, 6.536, 5.361], [9.247, 7.491, 3.805], [1.513, 2.318, 7.852], [0.612, 7.021, 5.484], [4.68, 6.248, 2.702], [5.678, 0.823, 3.15], [1.589, 0.063, 4.184], [5.013, 2.164, 7.863], [8.926, 5.531, 9.702], [4.74, 4.588, 7.171], [4.504, 3.801, 1.85], [3.95, 9.23, 2.445], [8.858, 2.38, 3.572], [0.866, 10.67, 7.875], [2.844, 0.548, 9.318], [7.832, 10.782, 4.805], [2.51, 6.124, 0.831], [7.753, 6.898, 1.486], [0.99, 5.875, 9.426], [10.157, 9.151, 0.38], [10.48, 2.025, 5.65], [4.46, 4.239, 4.483], [1.154, 5.029, 6.956], [3.035, 1.813, 1.93], [8.835, 4.842, 7.206], [5.781, 5.598, 10.186], [0.861, 2.487, 2.81], [7.631, 5.517, 5.204], [1.222, 7.993, 2.44], [5.48, 0.896, 5.675], [7.981, 8.416, 6.008], [6.59, 7.441, 3.67], [5.176, 9.365, 8.788], [8.036, 9.279, 2.216], [9.173, 3.325, 1.009], [7.417, 3.481, 9.293], [5.012, 2.295, 10.335], [4.776, 7.855, 0.345], [3.199, 0.277, 6.756], [7.072, 0.649, 9.622], [0.959, 0.607, 0.887], [10.494, 6.064, 1.259], [9.906, 3.082, 9.003], [8.893, 10.441, 7.354], [1.372, 3.115, 0.207], [1.868, 4.9, 4.258], [7.837, 8.327, 9.62]], "Si": [[3.99, 9.221, 0.848], [0.823, 5.335, 5.369], [9.382, 9.965, 1.599], [4.599, 6.244, 6.934], [8.133, 2.962, 2.241], [7.941, 7.774, 2.835], [2.189, 0.83, 7.842], [1.505, 2.008, 1.366], [8.695, 9.833, 5.84], [8.748, 4.28, 8.708], [6.256, 0.129, 4.489]], "Zr": [[2.991, 3.515, 3.387], [1.188, 6.997, 7.79], [1.598, 3.985, 9.231], [9.42, 9.045, 8.883]]}}, "run_times": ["melt and quench on the learned potential PET-MAD-S 1.6 (with VASP's single points, to correct its pressure), 6 runs (99 to 102 atoms): 2,975 to 6,195 s each on 4 vCPUs (AMD EPYC, Intel Xeon).", "r²SCAN+rVV10 relaxation in VASP, 6 runs (99 to 102 atoms): 358 to 853 s each on 16 vCPUs (AMD EPYC, Intel Xeon).", "r²SCAN response to a field in VASP, 4 runs (99 to 102 atoms): 1,378 to 2,530 s each on 16 vCPUs (AMD EPYC).", "r²SCAN+rVV10 force constants in VASP, 4 runs (99 to 102 atoms): 811 to 1,003 s each on 16 vCPUs (AMD EPYC, Intel Xeon).", "r²SCAN+rVV10 elastic constants in VASP, 5 runs (99 to 102 atoms): 897 to 1,695 s each on 16 vCPUs (AMD EPYC).", "HSE06 levels in VASP, 4 runs (99 to 102 atoms): 136 to 356 s each on 16 vCPUs (AMD EPYC, Intel Xeon).", "r²SCAN optical spectrum in VASP, 4 runs (99 to 102 atoms): 416 to 983 s each on 16 vCPUs (AMD EPYC).", "r²SCAN+rVV10 elastic constants in VASP, with no result: 870 s on 16 vCPUs (Intel Xeon)."]}